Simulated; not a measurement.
{"formula": "BaSrAg2Te2F2", "space_group": "P4mm", "property": "elastic stiffness", "method": {"name": "r²SCAN, from the stresses under strains of about 1% with the atoms relaxed, at 0 K", "program": "dft", "known_error": "In our tests of r²SCAN on semiconductors and insulators without moments, the bulk modulus was typically 6% from the measured one (167 crystals), and the shear modulus 4%, mostly too high (57)."}, "notes": ["The constants are the independent ones, in Voigt's notation, with x along a and y in the plane of a and b.", "The first three moduli are a polycrystal's, as Hill's means of Reuss's and Voigt's bounds, and they give the sound speeds and the Debye temperature. The hydrostatic bulk modulus is a single crystal's, in the limit of zero pressure. The minimum conductivity is Cahill's estimate of what vibrations alone would carry in the same solid fully disordered, at high temperature, and isn't the crystal's.", "An elastically stable crystal can still have unstable vibrations.", "The values leave out spin–orbit coupling.", "The remaining notes are on the crystal's structure and ground state.", "r²SCAN puts Cu's and Ag's filled d levels too high, so such a compound's gap is typically 0.6 to 1.1 eV too narrow, and can close.", "With spin–orbit coupling a gap in r²SCAN is usually too narrow, so it needn't be nearer the real one than the gap without."], "values": {"bulk_modulus_GPa": 48.5, "shear_modulus_GPa": 20.0, "young_modulus_GPa": 52.8, "poisson_ratio": 0.32, "elastically_stable": true, "elastic_constants_GPa": {"C11": 90.4, "C12": 27.5, "C13": 38.7, "C33": 54.5, "C44": 21.6, "C66": 18.7}, "density_g_per_cm3": 6.37, "hydrostatic_bulk_modulus_GPa": 47.6, "bulk_modulus_bounds_GPa": [47.6, 49.5], "shear_modulus_bounds_GPa": [18.9, 21.1], "universal_anisotropy_index": 0.61, "bulk_over_shear_modulus": 2.43, "young_moduli_along_x_y_z_GPa": [62.9, 62.9, 29.1], "linear_compressibilities_along_x_y_z_per_TPa": [4.61, 4.61, 11.8], "longitudinal_sound_speed_km_per_s": 3.44, "transverse_sound_speed_km_per_s": 1.77, "mean_sound_speed_km_per_s": 1.98, "debye_temperature_K": 205, "minimum_lattice_thermal_conductivity_W_per_m_K": 0.47}, "structure": {"cell": {"a": 4.439, "c": 9.715}, "sites": [["Ag", "2c", 0.5, 0, 0], ["Ba", "1a", 0, 0, 0.3634], ["Sr", "1b", 0.5, 0.5, 0.6436], ["Te", "1a", 0, 0, 0.8091], ["Te", "1b", 0.5, 0.5, 0.1925], ["F", "2c", 0.5, 0, 0.5159]], "relaxed_in": "r²SCAN", "starting_structure": "a calculated one from the Open Quantum Materials Database"}, "ground_state": {"method": "r²SCAN", "program": "dft", "energy_above_hull_meV_per_atom": 7, "magnetic_order": "none"}, "run_times": {"this_property": ["r²SCAN relaxation in a fixed cell for the elastic constants, 2 runs (8 atoms, 100 k-points, 4 steps): 14 to 22 s each on 16 vCPUs (AMD EPYC).", "r²SCAN relaxation in a fixed cell for the elastic constants, 3 runs (8 atoms, 100 k-points): from 20 s to 33 s (both of those: 4 steps) on 4 vCPUs (AMD EPYC), summing to 77 s.", "Together these used 15 vCPU-minutes."]}}